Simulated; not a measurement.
{"formula": "YMg4Au", "space_group": "P-62m", "property": "optical response and colour of a metal", "method": {"name": "r²SCAN", "program": "dft", "known_error": "In our tests on 21 metals, its reflectance near 633 nm missed the measured one by 4 percentage points in the median, but by 19 to 28 in copper, TiN and AuAl₂, and in an earlier test by 38 in VN."}, "notes": ["The spectrum is that of independent particles, without local fields or spin–orbit coupling. The free electrons' damping isn't calculated, but taken as 0.1 eV. The transitions between bands are smeared by 0.1 eV, and their lifetimes, which would smooth peaks and dips, are left out.", "A reflectance is a flat surface's at normal incidence, and the colour is that of its mirror reflection in daylight. They and ε are means over polarisations. The film is free-standing and has that mean ε, and the sunlight is AM1.5G. The sphere is far smaller than the wavelength, and a value for a range is a mean over photon energy.", "The lowest plasmon is taken as the first energy at which ε₁ rises through zero with an ε₂ under 2, or under 5 if that zero is sharp. The strongest peak of energy loss can lie far higher. Over 8 eV ε₁ often grazes zero, so the plasmon can be many eV wide, and another zero could have counted. Its energy hasn't been tested against measurement."], "caution": "The crystal's structure or ground state is in some doubt; see the notes after the results.", "values": {"unscreened_plasma_energy_of_free_electrons_eV": 3.55, "least_unscreened_plasma_energy_over_polarisations_eV": 2.9, "polarisation_of_plasmon_and_onset": "along c", "lowest_plasmon_eV": 10.61, "interband_onset_eV": null, "reflectance_percent": {"450 nm": 62, "550 nm": 64, "633 nm": 65, "650 nm": 64}, "permittivity_at_633_nm": {"ε1": -9.9, "ε2": 18}, "interband_ε2": {"0.5 eV": 85, "0.75 eV": 74, "1 eV": 39, "1.25 eV": 28, "1.5 eV": 23, "2 eV": 18, "3 eV": 8.8, "5 eV": 3.7}, "plasmonic_quality_−ε1/ε2_at_633_nm": 0.54, "colour_CIELAB": {"L*": 84, "a*": 0, "b*": 2, "C*": 2}, "sunlight_absorbed_by_an_opaque_piece_percent": 31, "daylight_through_a_10_nm_film_percent": 27, "width_of_hyperbolic_range_eV": 0.0, "absorption_of_a_small_sphere_in_water_um2_per_um3": {"400 to 700 nm": 19, "700 to 1350 nm": 4.6}, "mean_interband_ε2_from_800_to_2500_nm": 47}, "structure": {"cell": {"a": 10.119, "c": 4.545}, "sites": [["Y", "3f", 0.4062, 0, 0], ["Mg", "3f", 0.7391, 0, 0], ["Mg", "3g", 0.1693, 0, 0.5], ["Mg", "6k", 0.1803, 0.6996, 0.5], ["Au", "1a", 0, 0, 0], ["Au", "2c", "1/3", "2/3", 0]], "relaxed_in": "r²SCAN", "starting_structure": "a guess, made by putting other elements into a known structure and scaling its cell"}, "ground_state": {"method": "r²SCAN", "program": "dft", "energy_above_hull_meV_per_atom": 17, "magnetic_order": "none"}, "notes_on_the_results": {"notes": ["The free electrons' plasma energy is 3.55 eV (2.9 across c and 4.6 along c). The plasmon is given for light polarised along c, where the crystal conducts best. With the transitions between bands, the lowest plasmon lies at 10.61 eV, where that polarisation's ε₁ rises through zero and ε₂, with the free electrons' part, is 0.56.", "For light polarised along c, the ε₂ of the transitions between bands is already over 1 at 0.3 eV, the lowest energy that is looked at, so no onset is given. A clear window, in which it stays under 1 just above the plasmon, is looked for only where the plasmon lies under 5 eV.", "At 633 nm, depending on the polarisation, it reflects 66% across c and 61% along c, a contrast of 6 points by the unrounded values.", "The absorption of a small sphere of it in water has no strong, clear peak between 0.5 and 5 eV, but rises to 143 μm² per μm³ by 5 eV. The sphere's plasmon needs ε₁ near −3.5 and a small ε₂.", "The remaining notes are on the crystal's structure and ground state.", "Another structure of this formula, one built by analogy in space group Cmmm, lies 12 meV per atom below the crystal."]}, "run_times": {"this_property": ["r²SCAN single point with independent-particle optics (18 atoms, 250 k-points, 236 bands, k·p interpolation between the k-points): 3.4 min on 4 vCPUs (AMD EPYC)."]}}